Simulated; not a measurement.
{"formula": "Ca7Bi3N2", "space_group": "I4/mmm", "property": "optical response and colour of a metal", "method": {"name": "r²SCAN+rVV10", "program": "dft", "known_error": "In our tests on 21 metals, its reflectance near 633 nm missed the measured one by 4 percentage points in the median, but by 19 to 28 in copper, TiN and AuAl₂, and in an earlier test by 38 in VN."}, "notes": ["The spectrum is that of independent particles, without local fields or spin–orbit coupling. The free electrons' damping isn't calculated, but taken as 0.1 eV. The transitions between bands are smeared by 0.1 eV, and their lifetimes, which would smooth peaks and dips, are left out.", "A reflectance is a flat surface's at normal incidence, and the colour is that of its mirror reflection in daylight. They and ε are means over polarisations. The film is free-standing and has that mean ε, and the sunlight is AM1.5G. The sphere is far smaller than the wavelength, and a value for a range is a mean over photon energy.", "The lowest plasmon is taken as the first energy at which ε₁ rises through zero with an ε₂ under 2, or under 5 if that zero is sharp. The strongest peak of energy loss can lie far higher. Over 8 eV ε₁ often grazes zero, so the plasmon can be many eV wide, and another zero could have counted. Its energy hasn't been tested against measurement."], "structure": {"cell": {"a": 4.832, "c": 25.872}, "sites": [["Ca", "2a", 0, 0, 0], ["Ca", "4e", 0, 0, 0.1914], ["Ca", "8g", 0, 0.5, 0.095], ["Bi", "2b", 0, 0, 0.5], ["Bi", "4e", 0, 0, 0.3172], ["N", "4e", 0, 0, 0.0948]], "relaxed_in": "r²SCAN+rVV10", "starting_structure": "a calculated one from the Alexandria database"}, "values": {"unscreened_plasma_energy_of_free_electrons_eV": 2.06, "least_unscreened_plasma_energy_over_polarisations_eV": 1.46, "polarisation_of_plasmon_and_onset": "across c", "lowest_plasmon_eV": 12.56, "interband_onset_eV": null, "reflectance_percent": {"450 nm": 32, "550 nm": 24, "633 nm": 20, "650 nm": 19}, "permittivity_at_633_nm": {"ε1": 6.7, "ε2": 0.49}, "interband_ε2": {"0.5 eV": 13, "0.75 eV": 11, "1 eV": 6.3, "1.25 eV": 3.6, "1.5 eV": 1.2, "2 eV": 0.51, "3 eV": 6.9, "5 eV": 9.9}, "colour_CIELAB": {"L*": 56, "a*": -1, "b*": -11, "C*": 11}, "sunlight_absorbed_by_an_opaque_piece_percent": 73, "daylight_through_a_10_nm_film_percent": 77, "width_of_hyperbolic_range_eV": 0.0, "absorption_of_a_small_sphere_in_water_um2_per_um3": {"400 to 700 nm": 3.3, "700 to 1350 nm": 10}, "mean_interband_ε2_from_800_to_2500_nm": 7.1}, "ground_state": {"method": "r²SCAN+rVV10", "program": "dft", "energy_above_hull_meV_per_atom": 29, "magnetic_order": "none"}, "notes_on_the_results": {"notes": ["The free electrons' plasma energy is 2.06 eV (2.3 across c and 1.5 along c). The plasmon is given for light polarised across c, where the crystal conducts best. That polarisation's ε₁ first rises through zero at 1.08 eV, but with an ε₂ of 5.1 that is too damped to count as a plasmon. The lowest zero that is sharp, or has little loss, is the plasmon at 12.56 eV. By axis, the lowest plasmons are: none under 8 eV (a zero at 1.08 eV is too damped) across c and 1.16 eV (a zero at 0.49 eV is too damped) along c.", "Up to 8 eV, the mean ε₂ of the transitions between bands has local peaks of 16 at 0.6 eV, 12 at 3.7 eV and 13 at 4.7 eV. For light polarised across c, the ε₂ of the transitions between bands is already over 1 at 0.3 eV, the lowest energy that is looked at, so no onset is given. But it falls under 1 higher up. Counting only energies below 5 eV, it stays there longest from 1.55 eV, and that stretch ends at 2.08 eV. A clear window, in which it stays under 1 just above the plasmon, is looked for only where the plasmon lies under 5 eV.", "At 633 nm, depending on the polarisation, it reflects 21% across c and 18% along c, a contrast of 2 points by the unrounded values.", "Between 0.5 and 5 eV, a small sphere of it in water absorbs with its most prominent peak at 1.08 eV, where its cross-section for each volume is 21 μm² per μm³ and ε is −2.7 + 3.4i for the polarisation that absorbs most. By 5 eV that cross-section has risen further, to 55. The sphere's plasmon needs ε₁ near −3.5 and a small ε₂.", "From 5.83 eV to 6.12 eV, ε₁ is negative for one polarisation and positive for another, and that is the widest of several such stretches. But to count as hyperbolic it has to be larger in size than ε₂ in both, and no such range is 0.05 eV wide. Within that stretch it comes nearest at 5.96 eV, where ε is −2.3 + 4.8i across c and 1.2 + 5.2i along c."]}, "run_times": {"this_property": ["r²SCAN+rVV10 single point with independent-particle optics (12 atoms, 243 k-points, 182 bands, k·p interpolation between the k-points): 95 s on 4 vCPUs (AMD EPYC)."]}}